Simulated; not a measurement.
{"formula": "Co2Ge3Te3", "space_group": "R-3", "property": "point defect", "of": {"defect": "Se on Te's site", "site": ["Te", "18f", 0.0545, 0.601, 0.6014]}, "method": {"name": "r²SCAN supercell at one k-point, searched from several starting structures in PBEsol, corrected for its size, and set against HSE06's band edges", "program": "VASP 6.6.1, with our DFT code for the band edges and the permittivity, and pydefect 0.10.1 for the correction", "known_error": "This sort of defect wasn't checked systematically, but donors' levels deeper than 0.1 eV were 0.4 eV from measured ones on average, and anion vacancies' 0.6 eV; formation energies were 0.5 eV off for Schottky and Frenkel pairs, nearly all in halides, and a like calculation of neutral oxygen vacancies was 0.8 eV off."}, "notes": ["An electron that might trap itself beside it wasn't sought. Only the nearest neighbours are listed, so longer bonds may be left out. HSE06 may make the gap of a non-magnetic compound of Co far too wide, as it does pyrite's by over 1 eV, so levels may lie nearer one edge or both than is given. The edges' error also passes into the formation energies of charged states, and of those with a shallow or localised carrier."], "caution": "The crystal's structure or ground state is in some doubt; see the notes after the results.", "values": {"host_band_gap_eV": 1.1, "stable_charges": [0], "transition_levels": [], "formation_energy_with_fermi_level_at_valence_band_top_eV": {"0": 0.18}, "formation_energy_with_fermi_level_in_mid_gap_eV": 0.18, "growth_for_these_energies": {"favours_the_defect": "most", "chemical_potentials_from_elements_at_0_K_eV": {"Se": -0.52, "Te": -0.06}, "in_equilibrium_with": ["solid Co₂Ge₃Se₃ from the Materials Project"]}}, "structure": {"cell": {"a": 12.328, "c": 15.104}, "sites": [["Co", "6c", 0, 0, 0.2444], ["Co", "18f", 0.0013, 0.499, 0.2472], ["Ge", "18f", 0.0052, 0.8407, 0.1609], ["Ge", "18f", 0.0509, 0.782, 0.4488], ["Te", "18f", 0.018, 0.1791, 0.3344], ["Te", "18f", 0.0545, 0.601, 0.6014]], "relaxed_in": "r²SCAN", "starting_structure": "a calculated one from the Materials Project"}, "ground_state": {"method": "r²SCAN", "program": "our DFT code", "energy_above_hull_meV_per_atom": 0, "magnetic_order": "none"}, "notes_on_the_results": {"notes": ["Charges from +2 to −2 were calculated, in a supercell of 64 atoms whose images lie 12.3 Å apart. There, at one mean-value k-point, away from Γ, VASP relaxed 16 defect structures with PBEsol, and then, with r²SCAN, the best at each charge that the defect held. A relaxation stops, often at its first step in the second functional, once it is predicted to gain under 4 meV more in the first or 8 meV in the second, and that gain is counted. One that runs out of steps may have up to 50 meV left. The size correction (after Kumagai and Oba) uses a static permittivity of 30. Of two sites it is on the one that is lowest at a charge of 0, by 0.00 eV in PBEsol. Its other charges were started only there, and on another site its levels may differ.", "Aligned by the mean electrostatic potential, HSE06's valence-band top lies 0.13 eV below r²SCAN's, and its conduction-band bottom 0.28 eV above r²SCAN's, whose gap is 0.68 eV with the supercell's settings. These values leave out spin–orbit coupling, which narrows the ground state's gap by 0.02 eV. Unless it is said below, a deep level stays put while those edges move, so its depth changes by that edge's shift.", "The defect is neutral at every Fermi level, with no level in the gap.", "At a charge of 0, it has 2 Co at 2.43 to 2.46 Å and 2 Ge at 2.65 to 2.94 Å, where Te had 2 Co at 2.53 Å and 2 Ge at 2.75 to 2.93 Å.", "The remaining notes are on the crystal's structure and ground state.", "Without spin–orbit coupling, a narrow gap in r²SCAN of a compound of Sb, Te, Hg or Tl can be too wide as well as too narrow."]}, "run_times": {"this_property": ["Our DFT code, HSE06 single point with band energies (32 atoms, 3×3×3 k-mesh, bands at 4 k-points): 8.6 min on 32 vCPUs (AMD EPYC).", "Our DFT code, HSE06 single point (32 atoms, 3×3×3 k-mesh): 4.8 min on 32 vCPUs (AMD EPYC).", "Our DFT code, r²SCAN single point with band energies (32 atoms, 32 k-points, bands at 4 k-points): 13 s on 16 vCPUs (AMD EPYC).", "Our DFT code, r²SCAN DFPT Γ-point phonons, permittivity and Born charges with their ground state (32 atoms, 54 k-points, further k-points of its own for the field's response): 16 min on 16 vCPUs (AMD EPYC).", "pydefect, finite-size charge corrections, 12 runs: 2 to 3 s each on 4 vCPUs, summing to 31 s.", "Its runs, timed or not, include those on the perfect crystal, and any on an element, but not those behind its hull of competing phases."]}}